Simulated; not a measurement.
{"formula": "Ca2Pd5Zn2Bi", "space_group": "P4/mbm", "property": "plasma frequency and Fermi velocity", "method": {"name": "r²SCAN", "program": "The DFT code and BoltzTraP2 26.3.1", "known_error": "In our tests on 28 metals, its plasma frequencies missed the measured ones by 13% in the median and were mostly too high, most of all in the magnets Fe and FeSn, at 1.7 and 2.6 times the measured."}, "notes": ["BoltzTraP2 interpolated the bands from 399 irreducible k-points. The sums over the Fermi surface are at 300 K, without spin–orbit coupling. The plasma frequency is Drude's, unscreened. All electrons are taken to have one mean free path λ, which isn't calculated. Correlations that make electrons heavier are left out."], "values": {"plasma_frequency_eV": 3.17, "rms_fermi_velocity_1e5_m_per_s": 5.87, "resistivity_times_mean_free_path_1e-16_ohm_m2": 31.0, "lowest_plasma_frequency_eV": 2.61, "highest_plasma_frequency_eV": 4.08, "resistivity_times_mean_free_path_along_best_axis_1e-16_ohm_m2": 20.5, "resistivity_times_mean_free_path_along_worst_axis_1e-16_ohm_m2": 41.6}, "structure": {"cell": {"a": 9.87, "c": 3.786}, "sites": [["Ca", "4g", 0.1778, 0.6778, 0], ["Pd", "2c", 0, 0.5, 0.5], ["Pd", "8j", 0.0699, 0.2148, 0.5], ["Zn", "4g", 0.3826, 0.8826, 0], ["Bi", "2a", 0, 0, 0]], "relaxed_in": "r²SCAN", "starting_structure": "a calculated one from the Alexandria database"}, "ground_state": {"method": "r²SCAN", "program": "dft", "energy_above_hull_meV_per_atom": 48, "magnetic_order": "none"}, "notes_on_the_results": {"notes": ["The plasma frequency is 2.61 eV in the ab plane and 4.08 along c, with a root mean square of 3.17. On their own k-mesh, these sums have 0.21 states per eV and atom at the Fermi level.", "The resistivity times λ is 41.6 × 10⁻¹⁶ Ω m² in the ab plane and 20.5 along c, with a harmonic mean of 31.0."]}, "run_times": {"this_property": ["r²SCAN single point with band energies, 7 runs (20 atoms, 112 k-points): from 8 s (bands at 33 k-points) to 2.0 min (bands at 320 k-points) on 16 vCPUs, summing to 7.4 min.", "BoltzTraP2, band interpolation and Boltzmann transport, 4 runs (20 atoms, 8 bands): from 3 s (72 irreducible k-points) to 5 s (165 irreducible k-points) on 4 vCPUs (AMD EPYC), summing to 16 s.", "Together these used 2.0 vCPU-hours."]}}